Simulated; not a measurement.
{"formula": "FeUO4", "space_group": "Pca2_1", "property": "Bader charges", "method": {"name": "r²SCAN+U (U = 2.5 eV on Fe and 1 eV on uranium), with Bader's analysis of the density", "program": "our DFT code", "known_error": "In our tests on over 100 crystals, our DFT code's and VASP's mean charges of an element differed by 0.01 e in the median, and by about 0.3 e at most, in perchlorates, where our DFT code's match a calculation with all the electrons."}, "notes": ["A Bader charge is not an oxidation state: in a salt it's usually smaller, and in an alloy it also counts how the atoms share the space.", "Our own script averages the atoms' charges, and gives any maximum of the density on a bond between two like atoms of a non-metal or metalloid to those atoms.", "The values leave out spin–orbit coupling.", "The remaining notes are on the crystal's structure and ground state.", "A real form can lie above another if it is made at high pressure or temperature. DFT can also misrank two forms, as r²SCAN puts rutile above anatase, and hcp Co above bcc.", "In our tests on oxides, the gap in r²SCAN with a U missed measured ones by 0.5 eV on average, and was about as often too wide as too narrow.", "With spin–orbit coupling a gap in r²SCAN+U is usually too narrow, so it needn't be nearer the real one than the gap without.", "r²SCAN+U can choose the wrong magnetic order, or give one to a crystal that really has none.", "With a U, an order of the d orbitals can distort a crystal far more than it really does."], "caution": "The crystal's structure or ground state is in some doubt; see the notes after the results.", "values": {"mean_charges_e": {"Fe": 1.54, "U": 3.05, "O": -1.15}, "mean_basin_volumes_Å3": {"Fe": 9.2, "U": 14.5, "O": 13.2}}, "structure": {"cell": {"a": 11.923, "b": 4.888, "c": 5.258}, "sites": [["Fe", "4a", 0.1922, 0.2486, 0], ["U", "4a", 0.0759, 0.75, 0.4927], ["O", "4a", 0.0509, 0.4681, 0.8379], ["O", "4a", 0.0578, 0.0291, 0.1477], ["O", "4a", 0.1843, 0.9921, 0.6598], ["O", "4a", 0.1902, 0.4926, 0.3416]], "relaxed_in": "r²SCAN+U (U = 2.5 eV on Fe and 1 eV on uranium)", "starting_structure": "a measured one from the Crystallography Open Database"}, "ground_state": {"method": "r²SCAN+U", "program": "our DFT code", "energy_above_hull_meV_per_atom": 114, "magnetic_order": "antiferromagnetic"}, "notes_on_the_results": {"notes": ["The remaining notes are on the crystal's structure and ground state.", "The crystal's relaxation began in space group Pbcn with 24 atoms in the primitive cell, and didn't keep that symmetry.", "Another structure of this formula, a measured one (COD 1008066) in space group Pbcn, lies 111 meV per atom below the crystal.", "The ground state's band edges weren't searched for again with spin–orbit coupling, so its gap with that may be too wide."]}, "run_times": {"this_property": ["Our DFT code, r²SCAN+U single point with Bader charges (48 atoms, 72 k-points, spin-polarised): 3.4 min on 16 vCPUs (AMD EPYC)."]}}